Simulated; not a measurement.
{"formula": "EuAcCl4", "space_group": "C2/c", "property": "band gap", "method": {"name": "HSE06, without phonons or spin–orbit coupling", "program": "dft", "known_error": "In our tests HSE06 left no gap in two magnets that are measured to have one of about 1 eV or more."}, "notes": ["The calculation keeps the crystal's symmetry, so it could miss a gap that needs orbitals or charges to order, or atoms to pair.", "The remaining notes are on the crystal's structure and ground state.", "r²SCAN can make the volume of a compound of divalent Eu 5% too small."], "caution": "The crystal's structure or ground state is in some doubt; see the notes after the results.", "values": {"band_gap_eV": 0.0}, "structure": {"cell": {"a": 9.345, "b": 12.781, "c": 7.181, "beta": 127.47}, "sites": [["Ac", "4e", 0, 0.0113, 0.25], ["Eu", "4e", 0, 0.6324, 0.25], ["Cl", "8f", 0.1224, 0.1822, 0.0692], ["Cl", "8f", 0.1865, 0.4408, 0.244]], "relaxed_in": "r²SCAN+rVV10", "starting_structure": "a guess, made by putting other elements into a known structure and scaling its cell"}, "ground_state": {"method": "r²SCAN+rVV10", "program": "dft", "energy_above_hull_meV_per_atom": 112, "band_gap_eV": 0.0, "band_gap_with_spin_orbit_eV": 0.0, "magnetic_order": "ferromagnetic", "kind_of_order_is_decided_in_this_method": false}, "notes_on_the_results": {"notes": ["The valence and conduction bands overlap, by at least 0.21 eV.", "Neither spin has a gap at the Fermi level in HSE06.", "The remaining notes are on the crystal's structure and ground state.", "The magnetic order is undecided, since the lowest states are too close to rank with confidence.", "r²SCAN puts europium's filled 4f states too high, which often closes a gap, and then makes its magnetic order unreliable. In that functional the crystal's electrons nearly fill whole bands, so the real one may well be a semiconductor.", "Spin–orbit coupling takes the ground state's density of states at the Fermi level from 0.14 to 0.10 per eV per atom.", "r²SCAN+rVV10 can choose the wrong magnetic order in a metal."]}, "run_times": {"this_property": ["HSE06 single point with band energies, 2 runs (12 atoms, 40 k-points, bands at 8 k-points, spin-polarised): 67 s to 1.9 min each on 32 vCPUs (Intel Xeon).", "PBEsol+U single point, 2 runs (12 atoms, 8 k-points, spin-polarised): 19 to 52 s each on 4 vCPUs (Intel Xeon).", "PBEsol+U search for the lowest filling of the orbitals (12 atoms, 8 k-points, spin-polarised, light settings): 53 s on 4 vCPUs (Intel Xeon).", "Together these used 1.7 vCPU-hours."]}}